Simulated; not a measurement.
{"formula": "NaTl2PS4", "space_group": "I-42m", "property": "band gap", "method": {"name": "HSE06, without phonons or spin–orbit coupling, but for the values that name the coupling", "program": "dft", "known_error": "In our tests on 56 compounds of Tl, Pb or Bi, HSE06 without spin–orbit coupling missed the measured gap by 0.5 eV on average, and was usually too wide."}, "notes": ["HSE06's band edges were sought on its k-mesh, at points where the ground state's bands lie at or near their edges, and where its own levels pointed to a narrower gap. So a place that symmetry doesn't fix is usually taken from those bands, and is only rough.", "The change that spin–orbit coupling makes to the gap is from HSE06 made self-consistent with it.", "In our tests on 16 gaps under 4 eV, HSE06 with the coupling was 0.2 eV narrower than measured on average, and it can be 1 eV narrower in an ionic crystal.", "Coordinates of k are in the reciprocal axes of the conventional cell."], "values": {"band_gap_eV": 1.96, "gap_type": "indirect", "valence_top_at": "near k = (0, 0, 0.75)", "conduction_bottom_at": "zone-boundary point k = (1, 0, 0)", "least_direct_gap_eV": 2.01, "least_direct_gap_at": "zone-boundary point k = (1, 0, 0)", "band_gap_with_spin_orbit_eV": 1.72, "least_direct_gap_with_spin_orbit_eV": 1.78}, "structure": {"cell": {"a": 7.629, "c": 6.797}, "sites": [["Na", "2a", 0, 0, 0], ["Tl", "4c", 0, 0.5, 0], ["P", "2b", 0, 0, 0.5], ["S", "8i", 0.1547, 0.1547, 0.3223]], "relaxed_in": "r²SCAN+rVV10", "starting_structure": "a calculated one, made by putting other elements into a structure from the Materials Project or the Crystallography Open Database and relaxing it with the learned potential PET-OMat"}, "ground_state": {"method": "r²SCAN+rVV10", "program": "dft", "energy_above_hull_meV_per_atom": 30, "band_gap_eV": 1.65, "band_gap_with_spin_orbit_eV": 1.41, "magnetic_order": "none"}, "notes_on_the_results": {"notes": ["At their nearest, the two edges' k-points lie 0.23 Å⁻¹ apart.", "The remaining notes are on the crystal's structure and ground state.", "The crystal's relaxation began in space group P-42_1c with 16 atoms in the primitive cell, and ended within 0.03 Å of the higher symmetry of space group I-42m."]}, "run_times": {"this_property": ["HSE06 single point with band energies, 2 runs (8 atoms): 11 s (3×3×3 k-mesh, bands at 4 k-points) and 21 s (45 k-points, bands at 5 k-points) on 16 vCPUs (Intel Xeon).", "HSE06+SOC single point with band energies (8 atoms, 3×3×3 k-mesh, bands at 4 k-points): 63 s on 16 vCPUs (Intel Xeon).", "Together these used 25 vCPU-minutes."]}}